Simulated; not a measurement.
{"formula": "CaYGaO4", "space_group": "Pnma", "property": "effective masses", "method": {"name": "r²SCAN without spin–orbit coupling or phonons, as the bare bands' conductivity masses, averaged over each edge's carriers at 300 K", "program": "The DFT code and BoltzTraP2 26.3.1"}, "notes": ["A carrier's mass is the harmonic mean over directions.", "The distance to the next band is the least at one k-point, among the states within 0.1 eV of the edge.", "Coordinates of k are in the reciprocal axes of the conventional cell.", "The remaining notes are on the crystal's structure and ground state.", "The gap in r²SCAN is typically 20 to 30% too narrow, by our tests."], "caution": "Some of these results are doubtful; see the notes after them.", "structure": {"cell": {"a": 11.355, "b": 6.56, "c": 5.284}, "sites": [["Ca", "4a", 0, 0, 0], ["Y", "4c", 0.2221, 0.25, 0.497], ["Ga", "4c", 0.4031, 0.25, 0.9411], ["O", "4c", 0.0524, 0.25, 0.7068], ["O", "4c", 0.3994, 0.25, 0.2826], ["O", "8d", 0.17, 0.5323, 0.2712]], "relaxed_in": "r²SCAN", "starting_structure": "a calculated one from the Materials Cloud three-dimensional crystals database, as copied in the data set Massive Atomic Diversity"}, "values": {"electron_mass_mₑ": 0.46, "electron_masses_by_direction_mₑ": {"along b": 0.44, "along a": 0.47, "along c": 0.48}, "electron_density_of_states_mass_mₑ": 0.45, "effective_density_of_conduction_states_at_300_K_per_cm3": 7.7e+18, "conduction_bottom_at": "Γ", "distance_to_the_next_conduction_band_eV": 1.03, "hole_mass_mₑ": 3.0, "hole_masses_by_direction_mₑ": {"along b": 1.6, "along a": 5.2, "along c": 5.7}, "hole_density_of_states_mass_mₑ": 7.4, "effective_density_of_valence_states_at_300_K_per_cm3": 5.1e+20, "valence_top_at": "zone-boundary point k = (0.5, 0, 0.5)", "distance_to_the_next_valence_band_eV": 0.0}, "ground_state": {"method": "r²SCAN", "program": "dft", "energy_above_hull_meV_per_atom": 0, "magnetic_order": "none"}, "notes_on_the_results": {"notes": ["The valence band comes within 0.02 eV of its top at Γ too.", "Two bands meet at the valence top."], "on_the_method": {"known_error": "We have no test on bands as narrow as its holes', whose masses depend strongly on the functional, and whose real carriers often hop as small polarons, while in our tests the electrons' masses of 12 semiconductors were 8% off HSE06's."}}, "run_times": {"this_property": ["r²SCAN single point with band energies, 6 runs (28 atoms, 24 k-points): from 11 s (bands at 59 k-points) to 1.9 min (bands at 320 k-points) on 16 vCPUs, summing to 4.1 min.", "r²SCAN single point with band energies (28 atoms, 24 k-points, bands at 1 k-point): 12 s on 4 vCPUs (AMD EPYC).", "BoltzTraP2, band interpolation and Boltzmann transport (28 atoms, 13 bands, 513 irreducible k-points): 21 s on 4 vCPUs (AMD EPYC).", "Together these used 68 vCPU-minutes."]}}